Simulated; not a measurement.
{"formula": "Sr8P5H", "space_group": "I-4", "property": "refractive index and optical absorption", "method": {"name": "r²SCAN+rVV10 by independent particles, moved to HSE06's gap, without excitons, local fields, phonons or spin–orbit coupling", "program": "dft", "known_error": "In our tests on 54 crystals with direct gaps over 1.2 eV, it missed the refractive index measured below the gap by 3% on average, while Abbe numbers were about a quarter too high, and absorption near the edge was often only half the measured."}, "notes": ["The onsets share the error of HSE06's gap. In our tests on 150 semiconductors to which it gave 1 to 4 eV, HSE06 missed the measured gap by 0.3 eV on average, and was up to about 1 eV too narrow in ionic ones.", "Coordinates of k are in the reciprocal axes of the conventional cell.", "The remaining notes are on the crystal's structure and ground state.", "The gap in r²SCAN+rVV10 is typically 20 to 30% too narrow, by our tests."], "structure": {"cell": {"a": 9.172, "c": 9.235}, "sites": [["Sr", "8g", 0.0678, 0.1788, 0.3052], ["Sr", "8g", 0.0714, 0.3111, 0.9297], ["P", "2a", 0, 0, 0], ["P", "8g", 0.1317, 0.2489, 0.6188], ["H", "2c", 0, 0.5, 0.25]], "relaxed_in": "r²SCAN+rVV10", "starting_structure": "a calculated one from the Alexandria database"}, "values": {"refractive_index_at_long_wavelengths": 2.63, "electronic_permittivity": 6.91, "refractive_index_at_589_nm": 3.06, "refractive_index_at_589_nm_by_polarisation": {"across c": 3.02, "along c": 3.15}, "birefringence_at_long_wavelengths": 0.068, "birefringence_at_589_nm": 0.13, "abbe_number": null, "onset_of_direct_absorption_at_1_per_μm_eV": 2.39, "onset_above_band_gap_eV": 0.21, "onset_of_direct_absorption_at_10_per_μm_eV": 2.6, "direct_absorption_at_589_nm_per_μm": 0, "efficiency_of_an_ideal_solar_cell_0.5_μm_thick_by_direct_absorption_percent": 13.0}, "ground_state": {"method": "r²SCAN+rVV10", "program": "dft", "energy_above_hull_meV_per_atom": 28, "magnetic_order": "none"}, "notes_on_the_results": {"notes": ["Every transition is moved up by 0.40 eV, which makes the least direct gap 2.39 eV, as in HSE06. The band gap in HSE06 is 2.18 eV, and without phonons nothing is absorbed between the two.", "The transition across r²SCAN+rVV10's least direct gap, at a point near k = (0, 0, 0.29), is weak: its Kane energy 2|p|²/m is 0.27 eV, as a mean over polarisations (0.41 across c and 0.00 along c). That is summed over the 2 transitions within about 0.03 eV of the lowest. The first transition at that point whose mean Kane energy is 1 eV or more lies 0.46 eV higher.", "The polarisations' onsets lie close together: their spread, from where one reaches 1 per μm to where all do, is 0.02 eV.", "Up to 9 eV, the mean ε₂, smoothed by 0.1 eV, has peaks of 11 at 3.6 eV and 7.3 at 5.6 eV.", "The mean index rises by 0.5564 from 656 to 486 nm, for an Abbe number of 3.7, which doesn't count, since the crystal absorbs at or near those wavelengths.", "Sunlight (AM1.5G) offers 11.1 mA/cm² above the band gap of 2.18 eV, of which a film 500 nm thick on a mirror, with no reflection at its front, absorbs 7.6 by direct transitions. With only the radiative loss of a perfect absorber with that gap, a film's efficiency would be 13.0%."]}, "run_times": {"this_property": ["HSE06 single point with band energies (14 atoms, 3×3×3 k-mesh, bands at 6 k-points): 32 s on 16 vCPUs (AMD EPYC).", "r²SCAN+rVV10 single point with independent-particle optics (14 atoms, 45 k-points, 163 bands, k·p interpolation between the k-points): 52 s on 4 vCPUs (AMD EPYC).", "r²SCAN+rVV10 single point with independent-particle optics (14 atoms, 45 k-points, 1 k-point for the optics, 66 empty bands): 36 s on 4 vCPUs (AMD EPYC).", "Together these used 14 vCPU-minutes."]}}